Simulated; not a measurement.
{"formula": "Cs2Tl3OsO6", "space_group": "C2/m", "property": "band gap", "method": {"name": "HSE06, without phonons or spin–orbit coupling", "program": "dft", "known_error": "In our one test on a magnet of a 4d or 5d metal HSE06's gap was about 2 eV wider than the measured one, and in 44 magnetic insulators of 3d metals it missed by 0.7 eV on average."}, "notes": ["The least direct gap is taken within one spin.", "Spin–orbit coupling, which is left out, may narrow or close this gap.", "In our tests on 202 insulators with thallium, it took 0.15 eV off the gap in the median, and up to 1.0.", "HSE06's band edges were sought on its k-mesh, at points where the ground state's bands lie at or near their edges, and where its own levels pointed to a narrower gap. So a place that symmetry doesn't fix is usually taken from those bands, and is only rough.", "HSE06 with spin–orbit coupling isn't set up here for magnets.", "An atomic sphere holds only a third to three quarters of a 4d or 5d ion's spin.", "Coordinates of k are in the reciprocal axes of the conventional cell.", "The remaining notes are on the crystal's structure and ground state.", "Without a U, r²SCAN can turn an insulating oxide or halide with moments into a metal.", "The magnetic orders were compared without spin–orbit coupling, which is strong on Os, and can change which is lowest.", "r²SCAN can give a metal moments that are too large, or that the real one lacks, and can choose the wrong order."], "caution": "Some of these results are doubtful; see the notes after them.", "values": {"band_gap_eV": 0.37, "gap_type": "indirect, but nearly direct", "valence_top_at": "zone-boundary point k = (0, 1, 0)", "conduction_bottom_at": "near k = (0.62, 0, −0.03)", "least_direct_gap_eV": 0.39, "least_direct_gap_at": "near k = (0.34, 1, 0.04)", "band_gap_with_spin_orbit_eV": null, "sizes_of_the_largest_moments_within_atomic_spheres_μB": {"Os": 0.41}}, "structure": {"cell": {"a": 6.751, "b": 12.767, "c": 6.058, "beta": 109.65}, "sites": [["Cs", "4g", 0, 0.1778, 0], ["Tl", "2c", 0, 0, 0.5], ["Tl", "4h", 0, 0.3626, 0.5], ["Os", "2b", 0, 0.5, 0], ["O", "4i", 0.3399, 0, 0.221], ["O", "8j", 0.1764, 0.3968, 0.185]], "relaxed_in": "r²SCAN", "starting_structure": "a calculated one from the Alexandria database"}, "ground_state": {"method": "r²SCAN", "program": "dft", "energy_above_hull_meV_per_atom": 44, "band_gap_eV": 0.0, "band_gap_with_spin_orbit_eV": 0.0, "magnetic_order": "ferromagnetic", "kind_of_order_is_decided_in_this_method": false}, "notes_on_the_results": {"notes": ["Both edges belong to the majority spin.", "HSE06 can hold up moments and open a false gap in a compound of a 4d or 5d metal that is really a metal, as many ruthenates and molybdates are.", "The remaining notes are on the crystal's structure and ground state.", "The magnetic order is undecided, since the lowest states are too close to rank with confidence.", "The ground state's Fermi level lies about 0.4 eV above a gap of about 0.6 eV, with 1 electron between them for every 12 atoms."]}, "run_times": {"this_property": ["HSE06 single point with band energies, 5 runs (12 atoms, 80 k-points, spin-polarised): from 48 s to 5.7 min (both of those: bands at 17 k-points) on 16 vCPUs, summing to 9.8 min.", "HSE06 single point with band energies (12 atoms, 80 k-points, bands at 12 k-points, spin-polarised): 32 s on 32 vCPUs (AMD EPYC).", "PBEsol+U single point, 4 runs (12 atoms, 12 k-points, spin-polarised): 4 to 5 s each on 4 vCPUs (AMD EPYC), summing to 18 s.", "PBEsol+U search for the lowest filling of the orbitals (12 atoms, 12 k-points, spin-polarised, light settings): 66 s on 4 vCPUs (AMD EPYC).", "PBEsol+U single point (12 atoms, 12 k-points, spin-polarised): 9 s on 4 vCPUs (AMD EPYC).", "Together these used 3.0 vCPU-hours."]}}